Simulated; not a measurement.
{"formula": "HgCl2", "space_group": "Pnma", "property": "the gap in a hybrid whose share of exact exchange follows the crystal's screening", "method": {"name": "a dielectric-dependent hybrid, starting from the crystal as relaxed in r²SCAN+rVV10", "program": "dft", "run_in": "DD-r²SCANH with spin–orbit coupling", "in_general": "DD-r²SCANH is r²SCAN with a share 1/ε∞ of exact exchange at every range. Elements beyond Ni bring spin–orbit coupling, except beside some lanthanides. Zero-point motion, narrowing wide gaps by up to 1 eV, is omitted. Allowing for both, over 39 solids (Riemelmoser et al., 2026, Nat. Commun. 17, 8323) its mean error was 0.1 eV for gaps under 4.5 eV and 0.4 above. HSE06 rivals it only below 2 eV. The DFT code gives the permittivity and the levels, and our own scripts find the band edges among them.", "caveats": ["This hybrid has no fitted number, but its authors chose r²SCAN as its base by agreement with measured band gaps, and this crystal may have been among those compared."]}, "values": {"band_gap_by_DD-r²SCANH_in_eV": 5.29, "excess_of_the_least_direct_gap_over_the_band_gap_by_DD-r²SCANH_in_eV": 0, "electronic_permittivity_by_r²SCAN": 3.66}, "structure": {"cell": {"a": 12.642, "b": 5.863, "c": 4.269}, "sites": [["Hg", "4c", 0.1249, 0.25, 0.0462], ["Cl", "4c", 0.2676, 0.25, 0.3831], ["Cl", "4c", 0.4833, 0.25, 0.7941]], "relaxed_in": "r²SCAN+rVV10", "starting_structure": "a measured one from the Crystallography Open Database"}, "notes_on_the_results": {"notes": ["The DFT code calculated the crystal as relaxed in r²SCAN+rVV10, with no atom moved, in the dielectric-dependent hybrid DD-r²SCANH, which here is r²SCAN with 27.3% exact exchange at every range.", "That share is the inverse of the electronic permittivity, which by perturbation theory in r²SCAN is 3.66, the mean of the principal values 3.19, 3.68 and 4.11.", "Band gap in DD-r²SCANH, with spin–orbit coupling: 5.29 eV, direct, at Γ. Without the coupling the band gap is 5.30 eV. The change that the coupling makes was found on a coarser k-mesh."]}, "run_times": {"this_calculation": ["r²SCAN DFPT permittivity and Born charges with their ground state (12 atoms, 32 k-points, 120-point k-mesh for the field's response in a reduced basis): 78 s on 16 vCPUs (AMD EPYC).", "r²SCAN-based global hybrid single point with band energies, 2 runs (12 atoms, bands at 8 k-points): 45 s (18 k-points) and 2.9 min (30 k-points) on 16 vCPUs.", "r²SCAN+SOC single point with band energies (12 atoms, 24 k-points, with a search for the band edges over many further k-points): 3.5 min on 16 vCPUs (Intel Xeon).", "r²SCAN-based global hybrid+SOC single point (12 atoms, 18 k-points): 4.6 min on 16 vCPUs (AMD EPYC).", "Together these used 3.5 vCPU-hours."]}}